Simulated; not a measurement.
{"formula": "Bi4GeTe7", "space_group": "P-3m1", "property": "band gap under pressure", "method": {"name": "r²SCAN+rVV10, from cells of slightly less and more volume with the shape and atoms relaxed, at 0 K", "program": "dft", "known_error": "In our tests of r²SCAN on nine mostly stiff crystals without moments, the gap's dE/d ln V was on average 1.0 eV from the measured one and its dE/dP 7 meV per GPa, though a soft crystal's error per GPa can be many times that."}, "notes": ["Its molecules, chains or layers are only weakly bound to one another, so the modulus, and any slope per GPa, is rough.", "The remaining notes are on the crystal's structure and ground state.", "Without spin–orbit coupling, the gap in r²SCAN+rVV10 of a compound of Pb, Bi or Po can be far wider than the real one, as it is in PbTe and Bi₂Te₃.", "With spin–orbit coupling a gap in r²SCAN+rVV10 is usually too narrow, so it needn't be nearer the real one than the gap without."], "caution": "Some of these results are doubtful; see the notes after them.", "structure": {"cell": {"a": 4.359, "c": 24.436}, "sites": [["Bi", "2d", "1/3", "2/3", 0.1523], ["Bi", "2d", "1/3", "2/3", 0.4159], ["Ge", "1a", 0, 0, 0], ["Te", "1b", 0, 0, 0.5], ["Te", "2c", 0, 0, 0.2231], ["Te", "2d", "1/3", "2/3", 0.6549], ["Te", "2d", "1/3", "2/3", 0.9329]], "relaxed_in": "r²SCAN+rVV10", "starting_structure": "a calculated one from the Materials Project"}, "values": {"gap_slope_with_pressure_meV_per_GPa": -138, "gap_slope_with_log_volume_eV": 4.05, "least_direct_gap_slope_with_log_volume_eV": 4.05, "hydrostatic_bulk_modulus_GPa": 29.4}, "ground_state": {"method": "r²SCAN+rVV10", "program": "dft", "energy_above_hull_meV_per_atom": 11, "band_gap_eV": 0.79, "band_gap_with_spin_orbit_eV": 0.0, "magnetic_order": "none"}, "notes_on_the_results": {"notes": ["With 2% less and more volume (steps of 0.02 in ln V), and the shape and atoms relaxed, the pressure changes by +0.65 and −0.52 GPa, which is a bulk modulus of 29.4 GPa. Each 1% of volume changes a by 0.19% and c by 0.62%.", "The r²SCAN+rVV10 gap changes by −80 meV when squeezed and by +82 meV when stretched, so dE/d ln V is 4.05 eV and dE/dP is −137.9 meV per GPa.", "The gap stays direct, so the least direct gap has nearly the same slope.", "Spin–orbit coupling closes the gap in r²SCAN+rVV10, so these values, which leave it out, may be far off."]}, "run_times": {"this_property": ["r²SCAN+rVV10 relaxation in a fixed cell, 7 runs (12 atoms, 144 k-points): from 27 s (1 step) to 57 s (3 steps) on 16 vCPUs, summing to 4.8 min.", "r²SCAN+rVV10 single point with band energies, 3 runs (12 atoms, 98 k-points, bands at 27 k-points): 8 s each on 16 vCPUs (AMD EPYC), summing to 24 s.", "Together these used 82 vCPU-minutes."]}}